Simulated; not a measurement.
{"formula": "GdPoCl", "space_group": "P4/nmm", "property": "effective masses", "method": {"name": "r²SCAN+rVV10 without spin–orbit coupling or phonons, as the bare bands' conductivity masses, averaged over each edge's carriers at 300 K", "program": "The DFT code and BoltzTraP2 26.3.1", "known_error": "We have no test on magnets, whose masses depend strongly on the functional."}, "notes": ["A carrier's mass is the harmonic mean over directions.", "The distance to the next band is the least at one k-point, among the states within 0.1 eV of the edge.", "The moments are held in their order, which a real crystal may have lost at 300 K. Another order, even of nearly the same energy, can halve or double a heavy mass.", "The remaining notes are on the crystal's structure and ground state.", "Nearly all the compounds of Po from which the hull is built are copies of like elements' compounds, so a missing competing phase is likelier than usual.", "The ground state's two gaps alone don't show whether spin–orbit coupling has inverted the bands.", "Without spin–orbit coupling, the gap in r²SCAN+rVV10 of a compound of Pb, Bi or Po can be far wider than the real one, as it is in PbTe and Bi₂Te₃.", "With spin–orbit coupling a gap in r²SCAN+rVV10 is usually too narrow, unless the bands are inverted, so it needn't be nearer the real one than the gap without.", "r²SCAN+rVV10 can choose the wrong magnetic order, or give one to a crystal that really has none."], "caution": "Some of these results are doubtful; see the notes after them.", "values": {"electron_mass_mₑ": 0.55, "electron_masses_by_direction_mₑ": {"in the ab plane": 0.43, "along c": 1.2}, "electron_density_of_states_mass_mₑ": 0.58, "effective_density_of_conduction_states_at_300_K_per_cm3": 1.1e+19, "distance_to_the_next_conduction_band_of_its_spin_eV": 0.29, "hole_mass_mₑ": 0.45, "hole_masses_by_direction_mₑ": {"in the ab plane": 0.32, "along c": 2.2}, "hole_density_of_states_mass_mₑ": 0.93, "effective_density_of_valence_states_at_300_K_per_cm3": 2.2e+19, "distance_to_the_next_valence_band_of_its_spin_eV": 0.0}, "structure": {"origin_choice": 2, "cell": {"a": 4.434, "c": 8.208}, "sites": [["Gd", "2c", 0.25, 0.25, 0.2311], ["Po", "2c", 0.25, 0.25, 0.6337], ["Cl", "2a", 0.75, 0.25, 0]], "relaxed_in": "r²SCAN+rVV10", "starting_structure": "a guess, made by putting other elements into another crystal's structure, with its cell estimated from like compounds, by learned potentials and a fit to DFT's volumes"}, "ground_state": {"method": "r²SCAN+rVV10", "program": "dft", "energy_above_hull_meV_per_atom": 0, "magnetic_order": "antiferromagnetic"}, "notes_on_the_results": {"notes": ["Spin–orbit coupling, which is left out, takes much of r²SCAN+rVV10's gap, so the real masses may be far from these, and even several times lighter.", "The magnetic cell is twice as large as the crystal's primitive cell. That folds the bands, so the next band can be the same one, brought from another wavevector."]}, "run_times": {"this_property": ["r²SCAN+rVV10 single point with band energies, 6 runs (12 atoms, 108 k-points, spin-polarised): from 95 s (bands at 52 k-points) to 3.6 min (bands at 255 k-points) on 16 vCPUs (Intel Xeon), summing to 17 min.", "BoltzTraP2, band interpolation and Boltzmann transport (12 atoms, 32 bands, 687 irreducible k-points): 41 s on 4 vCPUs (AMD EPYC).", "Together these used 4.5 vCPU-hours."]}}